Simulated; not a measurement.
{"title": "A matched pair for the selective deposition of Mo: MoCl₅, with SiMe₂(tBu)(NMe₂) as the inhibitor, on W(110) and on Si₃N₄", "precursor": "MoCl₅ [molybdenum pentachloride]", "inhibitor": "SiMe₂(tBu)(NMe₂) [(tert-butyl)(dimethylamino)dimethylsilane]", "series": ["Selective deposition: MoCl₅ [molybdenum pentachloride], after each inhibitor, on two surfaces. The first is bare W(110), and the second is amorphous Si₃N₄ with 4.3 NH₂ and 4.3 NH per nm²"], "method": "Plane-wave PAW DFT, on periodic slabs. Learned potentials quenched any glass and proposed the poses and paths, and r²SCAN+rVV10 refined the lowest, so it gives the structures, bond lengths and charges. The other functionals' energies are single points on those structures, with hybrids only where the slab has a gap. A lower pose or path may exist, and only a few sorts of first reaction were searched. On a layer those were up to three sorts at what is left of the surface, and one attack on the inhibitor.", "known_errors": "Such calculations failed our test of whether they predict a measured selectivity. A kinetic rule, which we fixed beforehand, turned their energies into a call of growth on one surface, on the other, or with no selectivity. It was right for 22 of 50 published cases (44%), where always saying “no selectivity” is right for 25. Of the 25 selective cases it got 6 and had 3 backwards, and it called 9 of the other 25 selective. Where all the functionals agreed it was right for 19 of 38. On 24 further cases it got 11, as does that same guess. This tests the slabs, the energies and that rule together, and says nothing of any one energy's accuracy. The simpler comparisons of rates that are given here weren't tested themselves, and neither they nor the methods' agreement should be read as a forecast of whether or where a film grows. Each surface is one small, ideal patch, which is taken to stay as it is. A rate is that of the most reactive site that was found, however scarce, so a face with few such sites can seem as reactive as one with many. Steps, grain boundaries, dirt, later reactions, the precursor's decomposition in the gas and the growth of nuclei are left out, so a ratio of first steps' rates isn't a film's selectivity. This method's transition states missed our check against measurements: r²SCAN+rVV10 put 18 of 19, mostly of small molecules on silicon and metals, lower against the gas than experiments do, and was off by 0.38 eV on average (76% of their mean size, or 3.7 decades in a rate at 250 °C), and rev-vdW-DF2 by 0.30 eV (59%). A second check judged r²SCAN+rVV10's mean errors by pass marks that we fixed beforehand. Its measurements are mostly of small molecules, and its desorptions mostly of weakly bound ones, near 200 K. The 55 free-energy barriers to desorption from metals were 22% off, mostly too high, which passes, but is no better than guessing one value for all (rev-vdW-DF2 was 30% off, mostly too low, and misses). Without Au and Ag r²SCAN+rVV10's error is 32%, which would miss. The 31 on bare oxides and graphite were 18% off, which passes (rev-vdW-DF2 was 29% off, and misses). The 20 prefactors of desorption were 1.5 decades off, mostly too high, which only just passes, but is no better than guessing one value for all. The 16 free-energy barriers to a first reaction on metals were 26% off, mostly too low, which misses (rev-vdW-DF2 was 26% off, mostly too low, and misses). The 14 free-energy barriers to a layer's decomposition on metals were 51% off, mostly too high, which misses, and is no better than guessing one value for all (rev-vdW-DF2 was 50% off, and misses). The worst was four times too high, in a perfect layer that left its fragments no free site, and 3 more layers gave no value. The 10 chances that a precursor reacts at a collision were 4.2 decades off, too high in 8, which misses, and is no better than guessing one value for all (rev-vdW-DF2 was 4.0 decades off, too high in 8, and misses). About half of those references are our estimates from the dose that saturates a face, whereas the calculation is for its best site. The 12 chances that H₂ or CH₄ reacts at a collision with a metal were 1.6 decades off, too high in 12, which passes (rev-vdW-DF2 was 1.0 decades off, too high in 10, and passes). The 43 full layers' densities were 27% off, which misses. On metals the outcome was right for 42 of 43 molecules that react on heating, and 18 of 27 that leave whole, which misses. Another 5 of its slowest cases hadn't ended. No rate was checked for a precursor of Mo, Ru or Hf, on a native oxide, or for any precursor on a layer. The Si₃N₄ slab isn't in its lowest form. The values here count from the slab as it was prepared, unless they say otherwise.", "definitions": "Energies are electronic ones, in eV, with no zero-point term. A binding energy, a top and a reaction energy count from the surface and the molecule apart, and are negative where they lie lower. A reaction's top is its highest saddle, or what stands in for one, and its products may lie higher still. Its barrier is that top above the whole molecule's bound state, as it's given. No barrier was searched between that state and the gas or a path's start, so the desorption barrier is taken as the binding's size. A reaction's values are those of the site where its path was followed, and its product may lie lower at another. A table of the fastest reaction's rates takes each method's own fastest at each temperature. But on a layer each reaction's way in from the gas was followed too, and gives the top where it's the harder step. A layer's loss counts from the intact layer, with any co-reactant apart. It's that of one of the better-held molecules, so a weaker one may go sooner, and the last ones later. A method that has no value for it is given r²SCAN+rVV10's in the fates. Those and the uptakes are a freshly dosed layer's, before any co-reactant. A star marks what is bound to the surface, and ·H a molecule or ligand that has taken up a hydrogen.", "rates": {"about": "Rates are by transition-state theory, from each named method's energies on r²SCAN+rVV10's structures, with a value for each temperature. The spread is the range of the methods' logarithms. rev-vdW-DF2 and optB88-vdW are close kin, so their agreement shows little. Gases are ideal, with their translation, rigid rotation, symmetry number and spin. Calculated vibrations are r²SCAN+rVV10's harmonic ones, of the whole molecule and of the surface's light atoms that it engages. A small imaginary one counts as real, and any under 50 cm⁻¹ is raised to that. Vibrations from the clean face are r²SCAN+rVV10's harmonic ones for the same sort of state without the inhibitor, so they leave out any entropy that crowding takes. Estimated vibrations come from a rule of ours, which turns a gas's rigid motions into soft vibrations and is fitted to calculated ones, so their prefactors are only typical ones. On 919 calculated states, most of them outside that fit, it misses the free energy's thermal part by 12% on average (about 13-fold in a rate at 280 °C), and by far more with bulky ligands, so it's shifted to match a like calculated state where there is one. Every site is taken to cover 0.2 nm², to match the calculated one, to ignore its neighbours and to trap each molecule that strikes it while it's empty. Desorption follows from that by detailed balance. “At once” marks a constant over kT/h, about 10¹³ s⁻¹, where this theory fails and no spread is given. A reaction's rate is how fast an unreacted site is converted for good, if that were its only reaction. A product can fall back until its by-product leaves, or until a further step uses it up, which is assumed to take a second. Only the time that a site spends unreacted is counted, so a rate can exceed that step's. An H atom that splits off an arriving molecule on a metal is assumed not to return. The rate includes the wait for a molecule, so it can't exceed the collisions, and methods that all reach that limit may still differ on the barrier. Tunnelling, other conformers and a weakly bound molecule's free gliding are left out, so the spread isn't the whole error. These are single steps on an ideal face, and not rates of growth.", "celsius": [250, 400, 550], "pressures_Pa": {"inhibitor": 100}}, "surfaces": {"W(110)": {"is": "bare W(110)", "work_function_eV": {"r²SCAN+rVV10": 4.99}}, "Si₃N₄": {"is": "amorphous Si₃N₄ with 4.3 NH₂ and 4.3 NH per nm²", "note": "This is one patch of 1.2 nm² of one glass, whose sites differ from each other and from other patches'. Its top has tetrahedra that share an edge, which may be unusually reactive.", "slab's_band_edges_from_the_vacuum_eV": {"r²SCAN+rVV10": {"highest_filled": -4.53, "lowest_empty": -0.76}, "HSE06-D3(BJ)": {"highest_filled": -5.15, "lowest_empty": -0.75}}}}, "precursor_on_the_clean_surfaces": {"W(110)": {"cell": "1.13 nm², 64 atoms before the gas, 3×3 k-points and 510 eV", "doubts": ["Some of these results are doubtful; see the notes after them."], "whole_molecule": {"held_by": "4 bonds between its Mo and the face's W and 6 bonds between its Cl and the face's W", "shortest_distances_Å": {"its Mo to the face's W": 2.74, "its Cl to the face's W": 2.42}, "its_most_stretched_bond": "Mo–Cl, by 18%", "bader_charge_of_the_bound_molecule_e": -1.73, "binding_energy_eV": {"r²SCAN+rVV10": -6.79, "rev-vdW-DF2": -6.19, "optB88-vdW": -6.05, "spread": "0.74 eV (11%)"}, "vibrations": "calculated", "desorption": {"log10_prefactor_per_second_at_400_C": 18.0, "log10_rate_constant_per_second": {"r²SCAN+rVV10": [-46.1, -31.8, -22.7], "rev-vdW-DF2": [-40.3, -27.3, -19.1], "optB88-vdW": [-39.0, -26.3, -18.2], "spread": [7.1, 5.5, 4.5]}}}, "fastest_reaction_by_r²SCAN+rVV10_at_400_C": {"equation": "MoCl₅ → MoCl₄* + Cl*", "doubts": ["Some of these results are doubtful; see the notes after them."], "sort": "scission of its Mo–Cl bond", "lengths_at_its_top_Å": {"Mo–Cl, parting": 2.69}, "bader_charge_of_the_gas's_atoms_at_its_end_e": -1.92, "vibrations": "calculated", "log10_prefactor_per_second_at_400_C": 12.5, "notes_on_the_results": {"doubts": ["By r²SCAN+rVV10 at 400 °C its product mostly falls back, so its rate rests on the assumed further step, and would be higher if that is quicker, as when its parts move apart on the metal or one of them desorbs."]}}, "notes_on_the_results": {"doubts": ["The search for poses also met a reacted state (MoCl₅ → MoCl₃* + Cl* + Cl*) at about -7.4 eV in r²SCAN+rVV10, below the bound molecule and every product on the surface that is given. No path to it is given, so the molecule may be held more firmly than these values and rates suggest."]}}, "Si₃N₄": {"cell": "1.16 nm², 105 atoms before the gas, 1×1 k-points and 510 eV", "doubts": ["Some of these results are doubtful; see the notes after them."], "whole_molecule": {"held_by": "1 bond between its Mo and the face's N and 2 hydrogen bonds between its Cl and the face's H", "shortest_distances_Å": {"its Mo to the face's N": 1.88, "its Cl to the face's H": 2.08}, "its_most_stretched_bond": "Mo–Cl, by 10%", "bader_charge_of_the_bound_molecule_e": -0.68, "binding_energy_eV": {"r²SCAN+rVV10": -2.49, "rev-vdW-DF2": -2.27, "optB88-vdW": -2.47, "HSE06-D3(BJ)": -2.83, "spread": "0.56 eV (22%)"}, "vibrations": "calculated", "desorption": {"log10_prefactor_per_second_at_400_C": 18.3, "log10_rate_constant_per_second": {"r²SCAN+rVV10": [-4.3, 0.8, 3.9], "rev-vdW-DF2": [-2.2, 2.4, 5.2], "optB88-vdW": [-4.1, 0.9, 4.1], "HSE06-D3(BJ)": [-7.5, -1.8]}}}, "fastest_reaction_by_r²SCAN+rVV10_at_400_C": {"equation": "N–H* + MoCl₅ → N–MoCl₄* + HCl", "sort": "exchange of its Cl with the face's N–H", "lengths_at_its_top_Å": {"N–H, parting": 3.25, "Mo–Cl, parting": 3.53, "Mo–N, forming": 1.92}, "vibrations": "calculated", "log10_prefactor_per_second_at_400_C": 12.4, "notes_on_the_results": {"doubts": ["At its path's end the HCl has given its proton to another atom, so its desorption energy includes its forming again."]}}, "other_reactions": [{"equation": "MoCl₅ → MoCl₅*, with new covalent bonds", "notes_on_the_results": {"doubts": ["At 400 °C its product mostly falls back."]}}], "notes_on_the_results": {"doubts": ["One of the face's protons moved to, or well towards, another atom under the bound molecule. The binding includes that, and no barrier to it was searched for."]}}}, "inhibitor_on_the_clean_surfaces": {"W(110)": {"cell": "1.13 nm², 64 atoms before the gas, 3×3 k-points and 510 eV", "whole_molecule": {"held_by": "1 bond between its N and the face's W", "shortest_distances_Å": {"its N to the face's W": 2.48}, "its_most_stretched_bond": "Si–N, by 6%", "bader_charge_of_the_bound_molecule_e": -0.09, "binding_energy_eV": {"r²SCAN+rVV10": -1.25, "rev-vdW-DF2": -0.95, "optB88-vdW": -0.99, "spread": "0.30 eV (24%)"}, "vibrations": "calculated", "desorption": {"log10_prefactor_per_second_at_400_C": 19.7, "log10_rate_constant_per_second": {"r²SCAN+rVV10": [8.3, 10.9, 12.5], "rev-vdW-DF2": [11.2, 13.1, "at once"], "optB88-vdW": [10.9, 12.9, "at once"], "spread": [2.9, 2.2, null]}}}, "fastest_reaction_by_r²SCAN+rVV10_at_400_C": {"equation": "SiMe₂(tBu)(NMe₂) → C₈H₂₀NSi* + H*, by C–H scission", "doubts": ["Some of these results are doubtful; see the notes after them."], "sort": "scission of one of its C–H bonds", "lengths_at_its_top_Å": {"C–H, parting": 1.37}, "bader_charge_of_the_gas's_atoms_at_its_end_e": -1.08, "barrier_eV": {"r²SCAN+rVV10": 0.35, "rev-vdW-DF2": 0.36, "optB88-vdW": 0.44, "spread": "0.09 eV (26%)"}, "top_eV": {"r²SCAN+rVV10": -0.9, "rev-vdW-DF2": -0.59, "optB88-vdW": -0.55, "spread": "0.35 eV (39%)"}, "reaction_energy_eV": {"r²SCAN+rVV10": -2.43, "rev-vdW-DF2": -1.98}, "vibrations": "calculated", "log10_prefactor_per_second_at_400_C": 12.6, "notes_on_the_results": {"doubts": ["By r²SCAN+rVV10 at 400 °C its H could return within a second, so its rate holds only if that H is carried off.", "Its reaction energy is that of a lower form of the product, to which no way was calculated."]}}, "log10_rate_of_the_fastest_reaction_per_site_per_second": {"r²SCAN+rVV10": [5.3, 4.8, 3.7], "rev-vdW-DF2": [4.0, 2.6, 1.8], "optB88-vdW": [3.6, 2.3]}, "other_reactions": [{"equation": "SiMe₂(tBu)(NMe₂) → SiMe₂(tBu)* + NMe₂*", "no_result": "DFT followed it, but its top, its product or its rate was unsound, so its values are left out. As calculated it wasn't clearly faster than those that are given, though it might be."}]}, "Si₃N₄": {"cell": "1.16 nm², 105 atoms before the gas, 1×1 k-points and 510 eV", "whole_molecule": {"held_by": "1 hydrogen bond between its N and the face's H", "shortest_distances_Å": {"its N to the face's H": 2.18}, "bader_charge_of_the_bound_molecule_e": 0.01, "binding_energy_eV": {"r²SCAN+rVV10": -0.72, "rev-vdW-DF2": -0.63, "optB88-vdW": -0.86, "HSE06-D3(BJ)": -0.77, "ωB97M-V": -0.8, "spread": "0.23 eV (32%)"}, "vibrations": "calculated", "desorption": {"log10_rate_constant_per_second": {"r²SCAN+rVV10": [12.6, "at once", "at once"], "rev-vdW-DF2": ["at once", "at once", "at once"], "optB88-vdW": [11.2, 12.8, "at once"], "HSE06-D3(BJ)": [12.1, "at once", "at once"], "ωB97M-V": [11.8, "at once", "at once"]}}}, "fastest_reaction_by_r²SCAN+rVV10_at_400_C": {"equation": "N–H* + SiMe₂(tBu)(NMe₂) → N–SiMe₂(tBu)* + HNMe₂", "sort": "exchange of its NMe₂ with the face's N–H", "lengths_at_its_top_Å": {"N–H, parting": 1.63, "H–N, forming": 1.08, "Si–N, forming": 2.31}, "barrier_eV": {"r²SCAN+rVV10": 1.59, "rev-vdW-DF2": 1.53, "optB88-vdW": 1.57, "HSE06-D3(BJ)": 1.58, "ωB97M-V": 1.64, "spread": "0.11 eV (7%)"}, "top_eV": {"r²SCAN+rVV10": 0.87, "rev-vdW-DF2": 0.9, "optB88-vdW": 0.71, "HSE06-D3(BJ)": 0.8}, "reaction_energy_with_the_by_product_in_the_gas_eV": {"r²SCAN+rVV10": -0.58, "rev-vdW-DF2": -0.49, "optB88-vdW": -0.63, "HSE06-D3(BJ)": -0.73, "ωB97M-V": -0.63, "spread": "0.24 eV (41%)"}, "desorption_barrier_of_the_by_product_eV": {"r²SCAN+rVV10": 0.35, "rev-vdW-DF2": 0.29, "optB88-vdW": 0.43, "HSE06-D3(BJ)": 0.37, "ωB97M-V": 0.4, "spread": "0.14 eV (40%)"}, "vibrations": "calculated", "log10_prefactor_per_second_at_400_C": 11.1}, "log10_rate_of_the_fastest_reaction_per_site_per_second": {"r²SCAN+rVV10": [-11.4, -9.4, -8.0], "rev-vdW-DF2": [-11.7, -9.6, -8.2], "optB88-vdW": [-9.9, -8.2, -7.1], "HSE06-D3(BJ)": [-10.8, -8.9, -7.7], "ωB97M-V": [-11.1, -9.1, -7.8], "spread": [1.8, 1.1]}}}, "inhibitor_layers": {"W(110)": {"form": "a layer of SiC₈H₂₀N from SiMe₂(tBu)(NMe₂), held by C–W and N–W bonds (SiMe₂(tBu)(NMe₂) → SiC₈H₂₀N* + ½ H₂)", "doubts": ["Some of these results are doubtful; see the notes after them."], "molecules_in_the_cell": 3, "molecules_per_nm2": 2.0, "height_Å": 6.9, "bonds_to_the_face": {"C–W": {"for_each_molecule": 2.3, "mean_Å": 2.38}, "N–W": {"for_each_molecule": 0.7, "mean_Å": 2.4}}, "share_of_the_face_hidden_from_above": 0.94, "widest_opening_from_above_Å": 1.2, "widest_opening_with_one_missing_Å": 6.4, "energy_of_adding_the_first_eV": {"r²SCAN+rVV10": -1.59, "rev-vdW-DF2": -1.33}, "loss_by_heat": {"equation": "C₈H₂₀NSi* → CH₂* + C₇H₁₈NSi*", "doubts": ["Only the scission of one of each molecule's Si–C bonds was searched. Its other bonds may part far sooner.", "Some of these results are doubtful; see the notes after them."], "top_eV": {"r²SCAN+rVV10": 0.39, "rev-vdW-DF2": 0.45, "optB88-vdW": 0.61, "spread": "0.22 eV (56%)"}, "reaction_energy_eV": {"r²SCAN+rVV10": -0.14, "rev-vdW-DF2": 0.06, "optB88-vdW": 0.27, "spread": "0.41 eV (293%)"}, "vibrations": "calculated and estimated", "log10_rate_of_crossing_its_top_per_molecule_per_second": {"r²SCAN+rVV10": [9.7, 10.5, 10.9], "rev-vdW-DF2": [9.1, 10.5], "optB88-vdW": [7.5, 8.8, 9.6]}, "notes_on_the_results": {"doubts": ["By r²SCAN+rVV10 at 400 °C its product mostly falls back, so its rate of crossing is an upper limit on its decomposing by this path.", "In C₈H₂₀NSi* → CH₂* + C₇H₁₈NSi* nothing was followed to the gas. Its products lie where the path ended, which may be far above their lowest places. So the molecule may decompose nearly as fast as it crosses that top."]}}, "notes_on_the_results": {"doubts": ["The program warned of the cell with 2 molecules (density in vacuum).", "The program warned of the cell with 3 molecules (density in vacuum).", "The program warned of the cell with 4 molecules (density in vacuum).", "The program warned of the layer with a hole (density in vacuum)."]}}, "Si₃N₄": {"no_layer": "No layer was built, since by r²SCAN+rVV10 the whole molecule leaves within a second even at 100 °C, and no reaction that was found would leave a lasting product within an hour at 1 kPa and up to 400 °C."}}, "precursor_on_a_layer_with_one_molecule_missing": {"W(110)": {"note": "These take the layer as given, though r²SCAN+rVV10 doesn't show it to stay at 250 or 400 or 550 °C.", "cell": "1.48 nm², with 144 atoms in the slab and its layer, 2×2 k-points and a cutoff of 510 eV", "not_searched": ["No further reaction was searched, since in the learned potential the precursor reacts freely with the face itself."], "whole_molecule": {"held_by": "bonding of its Mo to the face's W and bonding of its Cl to the face's W", "shortest_distances_Å": {"its Cl to the face's W": 2.49, "its Mo to the face's W": 2.52}, "height_of_its_Mo_above_the_undisturbed_layer's_highest_heavy_atom_Å": -3.6, "bader_charge_of_the_bound_molecule_e": -1.91, "binding_energy_eV": {"r²SCAN+rVV10": -6.99, "rev-vdW-DF2": -6.31, "optB88-vdW": -6.33, "spread": "0.68 eV (10%)"}, "vibrations": "estimated", "desorption": {"log10_prefactor_per_second_at_400_C": 18.7, "log10_rate_constant_per_second": {"r²SCAN+rVV10": [-47.9, -33.1, -23.6], "rev-vdW-DF2": [-41.4, -28.0, -19.5], "optB88-vdW": [-41.5, -28.1, -19.6], "spread": [6.5, 5.1, 4.1]}}}, "fastest_reaction_by_r²SCAN+rVV10_at_400_C": {"doubts": ["Some of these results are doubtful; see the notes after them."], "sort": "scission of its Mo–Cl bond", "lengths_at_its_top_Å": {"Mo–Cl, parting": 3.18}, "reaction_energy_eV": {"r²SCAN+rVV10": -6.79, "rev-vdW-DF2": -6.1, "optB88-vdW": -5.96, "spread": "0.83 eV (12%)"}, "vibrations": "from the clean face and estimated", "log10_prefactor_per_second_at_400_C": 13.2, "notes_on_the_results": {"doubts": ["A constrained structure stands in for its transition state, so its rate is rough. By r²SCAN+rVV10 at 400 °C its product mostly falls back, so its rate rests on the assumed further step, and would be higher if that is quicker, as when its parts move apart on the metal or one of them desorbs.", "Its top is a structure with its bonds held at the far end of the learned potential's path, which was still rising there.", "Other bonds changed too, or an inhibitor was pushed up, and the energies include that."]}}, "log10_rate_of_the_fastest_reaction_per_site_per_second": {"r²SCAN+rVV10": [-1.0, -0.6], "rev-vdW-DF2": [-1.7, -1.1, -0.7], "optB88-vdW": [-3.1, -2.2]}}}, "comparison": {"about": "These are calculated steps on ideal slabs, and no forecast of whether or where a film grows, even where the methods agree. A rule that we built on such steps called 22 of 50 published cases of selective deposition rightly (44%), where always saying “no selectivity” gets 25. What follows comes from the same states as the rates above. The precursor's uptake is how often an empty site gains it for at least a second. Where the bound molecule stays that long, every collision is assumed to count, less any that a calculated saddle before that state turns back. Otherwise it's the collisions times the chance of its likeliest reaction that leaves its central atom there. It has a range where a product can fall back or carry that atom off, or where the whole molecule, if it ignored its neighbours, would fill most sites but leaves within a second, as the further step that uses that state up takes a second or no time. Where r²SCAN+rVV10 has a by-product leave within that second, its calculated exit is the further step, and gives no range. By our own criterion the inhibitor stays where a lone molecule takes the layer's form within 100 s at 100 Pa, and then can't return to the gas within a second. A form that loses an H to a metal, or an acidic one to a bare metallic nitride's N or a metal's adsorbed O (whose hop to the metal is assumed), stays instead unless it's over 0.2 eV uphill in free energy, with that H adsorbed or gone as H₂ at 0.1 Pa, and always where we lack the H's energy. The layer is then taken to be complete, unless heat removes one of its molecules, or takes one over the top of a scission on a metal (other than a β hydrogen's), within a second, which may only thin it, and the precursor then has no rate. Nor has it where a form that wouldn't last crosses such a top, or loses one of two fragments other than H, sooner than it returns to the gas. Otherwise, where no form stays the surface is taken to be clean, though a few molecules may still break there, and where only another form does, whose layer wasn't calculated, the precursor has no rate. A layer is full by our own cut-off on what a further molecule gains, and a missing molecule's site is as it was before the inhibitor came. Further bonds, cross-links and reactions of a molecule's leftover ligands are left out, and only a few sorts of loss were searched. A form that has given off a by-product is assumed not to return, though on a hydroxylated oxide it might, by taking a neighbouring OH's proton.", "the_inhibitor's_fate": {"W(110)": {"note": "These leave out a possible way of decomposing, which wasn't searched.", "r²SCAN+rVV10": ["thins or decomposes", "thins or decomposes", "thins or decomposes"], "rev-vdW-DF2": ["thins or decomposes", "thins or decomposes", "thins or decomposes"], "optB88-vdW": ["thins or decomposes", "thins or decomposes", "thins or decomposes"]}, "Si₃N₄": {"r²SCAN+rVV10": ["reacts too slowly to stay", "reacts too slowly to stay", "reacts too slowly to stay"], "rev-vdW-DF2": ["reacts too slowly to stay", "reacts too slowly to stay", "reacts too slowly to stay"], "optB88-vdW": ["reacts too slowly to stay", "reacts too slowly to stay", "reacts too slowly to stay"], "HSE06-D3(BJ)": ["reacts too slowly to stay", "reacts too slowly to stay", "reacts too slowly to stay"], "ωB97M-V": ["reacts too slowly to stay", "reacts too slowly to stay", "reacts too slowly to stay"]}}, "log10_of_the_precursor's_uptake_on_W(110)_over_that_on_Si₃N₄": {"without the inhibitor": {"r²SCAN+rVV10": [0.0, 0.1, 0.5], "rev-vdW-DF2": [0.0, 0.5, "0.4 to 1.4"], "optB88-vdW": [0.0, 0.0]}}, "at_400_C": {"the inhibitor": "By r²SCAN+rVV10, on W(110) the inhibitor thins or decomposes, and on Si₃N₄ it reacts too slowly to stay. On W(110) the layer's form lasts only if the H that it loses is carried off. On W(110) heat breaks up a better-held molecule of the layer in very roughly 10^-10 s (C₈H₂₀NSi* → CH₂* + C₇H₁₈NSi*, -0.1 eV), though its fragments may rejoin. What that leaves can differ from the calculated gap.", "without the inhibitor": "By r²SCAN+rVV10, on W(110) the precursor binds by 6.8 eV and stays, and is assumed to be taken up at every collision, which is an upper limit, as any barrier on its way in is left out. On Si₃N₄ the precursor is taken up by reacting (N–H* + MoCl₅ → N–MoCl₄* + HCl), at about 10^4 s⁻¹. On Si₃N₄ that uptake is an empty site's, but most sites hold the whole molecule, and so react at about 10^2 s⁻¹. Its calculated uptake is within tenfold on the two by all 3 methods. It's over 1 s⁻¹ on both by all 3 methods."}}}